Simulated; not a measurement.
{"title": "A matched pair for the selective deposition of Ru: RuO₄, with HCOOH as the inhibitor, on TiN(100) and on Si₃N₄", "precursor": "RuO₄ [ruthenium tetroxide]", "inhibitor": "HCOOH [formic acid]", "co-reactant": "H₂ [hydrogen]", "series": ["Selective deposition: RuO₄ [ruthenium tetroxide], after each inhibitor, on two surfaces. The first is bare TiN(100), and the second is amorphous Si₃N₄ with 4.3 NH₂ and 4.3 NH per nm²"], "method": "Plane-wave PAW DFT, on periodic slabs. Learned potentials quenched any glass and proposed the poses and paths, and r²SCAN+rVV10 refined the lowest, so it gives the structures, bond lengths and charges. The other functionals' energies are single points on those structures, with hybrids only where the slab has a gap. A lower pose or path may exist, and only a few sorts of first reaction were searched. On a layer those were up to three sorts at what is left of the surface, and one attack on the inhibitor.", "known_errors": "Such calculations failed our test of whether they predict a measured selectivity. A kinetic rule, which we fixed beforehand, turned their energies into a call of growth on one surface, on the other, or with no selectivity. It was right for 22 of 50 published cases (44%), where always saying “no selectivity” is right for 25. Of the 25 selective cases it got 6 and had 3 backwards, and it called 9 of the other 25 selective. Where all the functionals agreed it was right for 19 of 38. On 24 further cases it got 11, as does that same guess. This tests the slabs, the energies and that rule together, and says nothing of any one energy's accuracy. The simpler comparisons of rates that are given here weren't tested themselves, and neither they nor the methods' agreement should be read as a forecast of whether or where a film grows. Each surface is one small, ideal patch, which is taken to stay as it is. A rate is that of the most reactive site that was found, however scarce, so a face with few such sites can seem as reactive as one with many. Steps, grain boundaries, dirt, later reactions, the precursor's decomposition in the gas and the growth of nuclei are left out, so a ratio of first steps' rates isn't a film's selectivity. This method's transition states missed our check against measurements: r²SCAN+rVV10 put 18 of 19, mostly of small molecules on silicon and metals, lower against the gas than experiments do, and was off by 0.38 eV on average (76% of their mean size, or 3.7 decades in a rate at 250 °C), and rev-vdW-DF2 by 0.30 eV (59%). A second check judged r²SCAN+rVV10's mean errors by pass marks that we fixed beforehand. Its measurements are mostly of small molecules, and its desorptions mostly of weakly bound ones, near 200 K. The 55 free-energy barriers to desorption from metals were 22% off, mostly too high, which passes, but is no better than guessing one value for all (rev-vdW-DF2 was 30% off, mostly too low, and misses). Without Au and Ag r²SCAN+rVV10's error is 32%, which would miss. The 31 on bare oxides and graphite were 18% off, which passes (rev-vdW-DF2 was 29% off, and misses). The 20 prefactors of desorption were 1.5 decades off, mostly too high, which only just passes, but is no better than guessing one value for all. The 16 free-energy barriers to a first reaction on metals were 26% off, mostly too low, which misses (rev-vdW-DF2 was 26% off, mostly too low, and misses). The 14 free-energy barriers to a layer's decomposition on metals were 51% off, mostly too high, which misses, and is no better than guessing one value for all (rev-vdW-DF2 was 50% off, and misses). The worst was four times too high, in a perfect layer that left its fragments no free site, and 3 more layers gave no value. The 10 chances that a precursor reacts at a collision were 4.2 decades off, too high in 8, which misses, and is no better than guessing one value for all (rev-vdW-DF2 was 4.0 decades off, too high in 8, and misses). About half of those references are our estimates from the dose that saturates a face, whereas the calculation is for its best site. The 12 chances that H₂ or CH₄ reacts at a collision with a metal were 1.6 decades off, too high in 12, which passes (rev-vdW-DF2 was 1.0 decades off, too high in 10, and passes). The 43 full layers' densities were 27% off, which misses. On metals the outcome was right for 42 of 43 molecules that react on heating, and 18 of 27 that leave whole, which misses. Another 5 of its slowest cases hadn't ended. No rate was checked for a precursor of Mo, Ru or Hf, on a native oxide, or for any precursor on a layer. The Si₃N₄ slab isn't in its lowest form. The values here count from the slab as it was prepared, unless they say otherwise.", "definitions": "Energies are electronic ones, in eV, with no zero-point term. A binding energy, a top and a reaction energy count from the surface and the molecule apart, and are negative where they lie lower. A reaction's top is its highest saddle, or what stands in for one, and its products may lie higher still. Its barrier is that top above the whole molecule's bound state, as it's given. No barrier was searched between that state and the gas or a path's start, so the desorption barrier is taken as the binding's size. A reaction's values are those of the site where its path was followed, and its product may lie lower at another. A table of the fastest reaction's rates takes each method's own fastest at each temperature. But on a layer each reaction's way in from the gas was followed too, and gives the top where it's the harder step. A layer's loss counts from the intact layer, with any co-reactant apart. It's that of one of the better-held molecules, so a weaker one may go sooner, and the last ones later. A method that has no value for it is given r²SCAN+rVV10's in the fates. Those and the uptakes are a freshly dosed layer's, before any co-reactant. A star marks what is bound to the surface, and ·H a molecule or ligand that has taken up a hydrogen.", "rates": {"about": "Rates are by transition-state theory, from each named method's energies on r²SCAN+rVV10's structures, with a value for each temperature. The spread is the range of the methods' logarithms. rev-vdW-DF2 and optB88-vdW are close kin, so their agreement shows little. Gases are ideal, with their translation, rigid rotation, symmetry number and spin. Calculated vibrations are r²SCAN+rVV10's harmonic ones, of the whole molecule and of the surface's light atoms that it engages. A small imaginary one counts as real, and any under 50 cm⁻¹ is raised to that. Vibrations from the clean face are r²SCAN+rVV10's harmonic ones for the same sort of state without the inhibitor, so they leave out any entropy that crowding takes. Estimated vibrations come from a rule of ours, which turns a gas's rigid motions into soft vibrations and is fitted to calculated ones, so their prefactors are only typical ones. On 919 calculated states, most of them outside that fit, it misses the free energy's thermal part by 12% on average (about 13-fold in a rate at 280 °C), and by far more with bulky ligands, so it's shifted to match a like calculated state where there is one. Every site is taken to cover 0.2 nm², to match the calculated one, to ignore its neighbours and to trap each molecule that strikes it while it's empty. Desorption follows from that by detailed balance. “At once” marks a constant over kT/h, about 10¹³ s⁻¹, where this theory fails and no spread is given. A reaction's rate is how fast an unreacted site is converted for good, if that were its only reaction. A product can fall back until its by-product leaves, or until a further step uses it up, which is assumed to take a second. Only the time that a site spends unreacted is counted, so a rate can exceed that step's. A layer's group that leaves as a molecule counts as lost only once it's in the gas. An H atom that splits off an arriving molecule on a metal is assumed not to return. The rate includes the wait for a molecule, so it can't exceed the collisions, and methods that all reach that limit may still differ on the barrier. Tunnelling, other conformers and a weakly bound molecule's free gliding are left out, so the spread isn't the whole error. These are single steps on an ideal face, and not rates of growth.", "celsius": [150, 250, 350], "pressures_Pa": {"precursor": 10, "inhibitor": 100, "co-reactant": 100}}, "surfaces": {"TiN(100)": {"is": "bare TiN(100)", "work_function_eV": {"r²SCAN+rVV10": 2.79}}, "Si₃N₄": {"is": "amorphous Si₃N₄ with 4.3 NH₂ and 4.3 NH per nm²", "note": "This is one patch of 1.2 nm² of one glass, whose sites differ from each other and from other patches'. Its top has tetrahedra that share an edge, which may be unusually reactive.", "slab's_band_edges_from_the_vacuum_eV": {"r²SCAN+rVV10": {"highest_filled": -4.53, "lowest_empty": -0.76}, "HSE06-D3(BJ)": {"highest_filled": -5.15, "lowest_empty": -0.75}}}}, "precursor_on_the_clean_surfaces": {"TiN(100)": {"cell": "1.16 nm², 104 atoms before the gas, 3×3 k-points and 540 eV", "doubts": ["Some of these results are doubtful; see the notes after them."], "whole_molecule": {"held_by": "4 bonds between its O and the face's Ti and 1 bond between its Ru and the face's N", "shortest_distances_Å": {"its O to the face's Ti": 1.73, "its Ru to the face's N": 1.98}, "its_most_stretched_bond": "Ru–O, by 22%", "bader_charge_of_the_bound_molecule_e": -2.63, "binding_energy_eV": {"r²SCAN+rVV10": -8.75, "rev-vdW-DF2": -7.29, "optB88-vdW": -7.72, "spread": "1.46 eV (17%)"}, "vibrations": "calculated", "desorption": {"log10_rate_constant_per_second": {"r²SCAN+rVV10": [-85.8, -66.1, -52.7], "rev-vdW-DF2": [-68.4, -51.9, -40.8], "optB88-vdW": [-73.5, -56.1, -44.3], "spread": [17.4, 14.2, 11.9]}}}, "fastest_reaction_by_r²SCAN+rVV10_at_250_C": {"equation": "RuO₄ → RuO₂* + O* + O*, in which further bonds part too", "doubts": ["Some of these results are doubtful; see the notes after them."], "sort": "scission of its Ru–O bond", "lengths_at_its_top_Å": {"Ru–O, parting": 2.93}, "bader_charge_of_the_gas's_atoms_at_its_end_e": -3.13, "barrier_eV": {"r²SCAN+rVV10": 1.77, "rev-vdW-DF2": 1.67, "optB88-vdW": 1.65, "spread": "0.12 eV (7%)"}, "top_eV": {"r²SCAN+rVV10": -6.99, "rev-vdW-DF2": -5.62, "optB88-vdW": -6.07, "spread": "1.37 eV (20%)"}, "reaction_energy_eV": {"r²SCAN+rVV10": -7.85, "rev-vdW-DF2": -6.43, "optB88-vdW": -6.95, "spread": "1.42 eV (18%)"}, "vibrations": "calculated", "notes_on_the_results": {"doubts": ["By r²SCAN+rVV10 at 250 °C its product mostly falls back, so its rate rests on the assumed further step, and would be higher if that is quicker.", "One of its bonds parts where no saddle was located, so its saddle is that of another stage.", "Bonds other than its own changed too, and the energies include that."]}}, "notes_on_the_results": {"doubts": ["The bound molecule has a bond far longer than in the gas (Ru–O, by 22%), so it's only loosely called whole."]}}, "Si₃N₄": {"cell": "1.16 nm², 105 atoms before the gas, 1×1 k-points and 540 eV", "doubts": ["Some of these results are doubtful; see the notes after them."], "whole_molecule": {"held_by": "2 bonds between its O and the face's Si and 2 bonds between its Ru and the face's N", "shortest_distances_Å": {"its O to the face's Si": 1.71, "its Ru to the face's N": 2.25}, "its_most_stretched_bond": "Ru–O, by 12%", "bader_charge_of_the_bound_molecule_e": -1.37, "binding_energy_eV": {"r²SCAN+rVV10": -1.02, "rev-vdW-DF2": -0.7, "optB88-vdW": -0.89, "HSE06-D3(BJ)": -0.78, "spread": "0.32 eV (31%)"}, "vibrations": "calculated", "desorption": {"log10_rate_constant_per_second": {"r²SCAN+rVV10": [6.9, 9.0, 10.4], "rev-vdW-DF2": [10.8, 12.2, 13.1], "optB88-vdW": [8.5, 10.3, 11.5], "HSE06-D3(BJ)": [9.8, 11.4, 12.4], "spread": [3.9, 3.2, 2.7]}}}, "fastest_reaction_by_r²SCAN+rVV10_at_250_C": {"equation": "RuO₄ → RuO₄*, with new covalent bonds", "doubts": ["Some of these results are doubtful; see the notes after them."], "sort": "a reaction in which the face's Si–N bond parts", "lengths_at_its_top_Å": {"Si–N, parting": 2.58, "O–N, forming": 2.94, "O–Si, forming": 3.66}, "bader_charge_of_the_gas's_atoms_at_its_end_e": -1.26, "barrier_eV": {"r²SCAN+rVV10": 1.43, "rev-vdW-DF2": 1.03, "optB88-vdW": 1.08, "HSE06-D3(BJ)": 1.33, "spread": "0.40 eV (28%)"}, "top_eV": {"r²SCAN+rVV10": 0.4, "rev-vdW-DF2": 0.33, "optB88-vdW": 0.19, "HSE06-D3(BJ)": 0.55, "spread": "0.36 eV (90%)"}, "reaction_energy_eV": {"r²SCAN+rVV10": -1.44, "rev-vdW-DF2": -0.91, "optB88-vdW": -1.12, "HSE06-D3(BJ)": -1.99, "spread": "1.08 eV (75%)"}, "vibrations": "calculated and estimated", "notes_on_the_results": {"doubts": ["Its top has no imaginary vibration among the atoms that were moved, so it's very flat, or needs more of the face to move.", "Its reaction energy is that of a lower form of the product, to which no way was calculated."]}}, "other_reactions": [{"equation": "N–H* + RuO₄ → N–RuO₃(OH)*", "doubts": ["Some of these results are doubtful; see the notes after them."], "r²SCAN+rVV10": {"reaction_energy_eV": -0.33}, "notes_on_the_results": {"doubts": ["At 250 °C its product mostly falls back.", "The total spin changes on its way, and that crossing wasn't calculated.", "A path with a saddle 0.94 eV lower was passed over, for its poorer product or its other stages."]}}], "notes_on_the_results": {"doubts": ["In r²SCAN+rVV10 both the bound molecule and the face have gained spin, so an electron has probably moved between them, and the binding includes that.", "D3's coefficients for Ru switch near these structures, by a step of about 0.11 eV for each such atom, so HSE06-D3(BJ)'s values are less sure.", "The program warned of the electronic state or energy of the bound molecule (changed order)."]}}}, "inhibitor_on_the_clean_surfaces": {"TiN(100)": {"cell": "1.16 nm², 104 atoms before the gas, 3×3 k-points and 540 eV", "whole_molecule": {"held_by": "1 bond between its O and the face's Ti and 1 hydrogen bond between its H and the face's N", "shortest_distances_Å": {"its O to the face's Ti": 2.18, "its H to the face's N": 1.5}, "its_most_stretched_bond": "O–H, by 12%", "bader_charge_of_the_bound_molecule_e": -0.13, "binding_energy_eV": {"r²SCAN+rVV10": -1.17, "rev-vdW-DF2": -1.0, "optB88-vdW": -1.07, "spread": "0.17 eV (15%)"}, "vibrations": "calculated", "desorption": {"log10_prefactor_per_second_at_250_C": 17.1, "log10_rate_constant_per_second": {"r²SCAN+rVV10": [3.4, 6.1, 7.8], "rev-vdW-DF2": [5.4, 7.7, 9.2], "optB88-vdW": [4.7, 7.1, 8.7], "spread": [2.0, 1.6, 1.4]}}}, "fastest_reaction_by_r²SCAN+rVV10_at_250_C": {"equation": "HCOOH → O₂CH* + H*, by O–H scission, with the H going to the face's N", "sort": "scission of its O–H bond at the face's N", "lengths_at_its_top_Å": {"O–H, parting": 1.12, "H–N, forming": 1.43}, "bader_charge_of_the_gas's_atoms_at_its_end_e": -0.42, "barrier_eV": {"r²SCAN+rVV10": 0.0, "rev-vdW-DF2": 0.01, "optB88-vdW": 0.01, "spread": "0.01 eV"}, "top_eV": {"r²SCAN+rVV10": -1.17, "rev-vdW-DF2": -1.0, "optB88-vdW": -1.06, "spread": "0.17 eV (15%)"}, "vibrations": "calculated", "log10_prefactor_per_second_at_250_C": 12.7}, "log10_rate_of_the_fastest_reaction_per_site_per_second": {"r²SCAN+rVV10": [5.6, 5.5, 5.5], "rev-vdW-DF2": [5.6, 5.5, 5.5], "optB88-vdW": [5.6, 5.5, 5.5], "spread": [0.0, 0.0, 0.0]}, "other_reactions": [{"equation": "HCOOH → CHO₂* + H*, by C–H scission, on the face's metal atoms", "doubts": ["Some of these results are doubtful; see the notes after them."], "notes_on_the_results": {"doubts": ["Its top has no imaginary vibration among the atoms that were moved, so it's very flat, or needs more of the face to move.", "Its reaction energy is that of a lower form of the product, to which no way was calculated."]}}]}, "Si₃N₄": {"cell": "1.16 nm², 105 atoms before the gas, 1×1 k-points and 540 eV", "whole_molecule": {"held_by": "1 hydrogen bond between its H and the face's N and 1 hydrogen bond between its O and the face's H", "shortest_distances_Å": {"its H to the face's N": 1.51, "its O to the face's H": 1.86}, "its_most_stretched_bond": "O–H, by 10%", "bader_charge_of_the_bound_molecule_e": -0.11, "binding_energy_eV": {"r²SCAN+rVV10": -1.02, "rev-vdW-DF2": -0.95, "optB88-vdW": -1.01, "HSE06-D3(BJ)": -1.04, "ωB97M-V": -0.91, "spread": "0.13 eV (13%)"}, "vibrations": "calculated", "desorption": {"log10_prefactor_per_second_at_250_C": 17.5, "log10_rate_constant_per_second": {"r²SCAN+rVV10": [6.1, 8.3, 9.7], "rev-vdW-DF2": [7.0, 9.0, 10.4], "optB88-vdW": [6.2, 8.4, 9.8], "HSE06-D3(BJ)": [5.9, 8.1, 9.6], "ωB97M-V": [7.5, 9.4, 10.7], "spread": [1.6, 1.3, 1.1]}}}, "fastest_reaction_by_r²SCAN+rVV10_at_250_C": {"equation": "NH₂* + HCOOH → O₂CH* + NH₃", "sort": "condensation of its O–H with the face's N–H group", "lengths_at_its_top_Å": {"O–H, parting": 2.72, "H–N, forming": 1.01, "Si–O, forming": 1.72}, "barrier_eV": {"r²SCAN+rVV10": 0.91, "rev-vdW-DF2": 0.89, "optB88-vdW": 0.86, "HSE06-D3(BJ)": 1.0, "ωB97M-V": 0.86, "spread": "0.14 eV (15%)"}, "top_eV": {"r²SCAN+rVV10": -0.11, "rev-vdW-DF2": -0.06, "optB88-vdW": -0.16, "HSE06-D3(BJ)": -0.04, "ωB97M-V": -0.05, "spread": "0.12 eV (109%)"}, "reaction_energy_with_the_by_product_in_the_gas_eV": {"r²SCAN+rVV10": -0.45, "rev-vdW-DF2": -0.41, "optB88-vdW": -0.47, "HSE06-D3(BJ)": -0.42, "ωB97M-V": -0.44, "spread": "0.06 eV (13%)"}, "desorption_barrier_of_the_by_product_eV": {"r²SCAN+rVV10": 0.31, "rev-vdW-DF2": 0.27, "optB88-vdW": 0.32, "HSE06-D3(BJ)": 0.28, "ωB97M-V": 0.3, "spread": "0.05 eV (16%)"}, "vibrations": "calculated", "log10_prefactor_per_second_at_250_C": 13.5}, "log10_rate_of_the_fastest_reaction_per_site_per_second": {"r²SCAN+rVV10": [1.5, 1.5, 1.5], "rev-vdW-DF2": [1.0, 1.0, 1.1], "optB88-vdW": [2.0, 2.0, 1.9], "HSE06-D3(BJ)": [0.5, 0.8, 0.9], "ωB97M-V": [0.8, 0.9, 1.0], "spread": [1.5, 1.2, 1.0]}, "other_reactions": [{"equation": "HCOOH → O₂CH* + H*, by O–H scission, opening one of the face's Si–N bonds", "doubts": ["Some of these results are doubtful; see the notes after them."], "notes_on_the_results": {"doubts": ["At 250 °C its product mostly falls back.", "Its saddle is very loose, or another motion's."]}}]}}, "inhibitor_layers": {"TiN(100)": {"form": "a layer of CHO₂ from HCOOH, held by O–Ti bonds (HCOOH → CHO₂* + ½ H₂)", "doubts": ["Some of these results are doubtful; see the notes after them."], "molecules_in_the_cell": 10, "molecules_per_nm2": 5.6, "height_Å": 3.7, "bonds_to_the_face": {"O–Ti": {"for_each_molecule": 2.0, "mean_Å": 2.06}}, "share_of_the_face_hidden_from_above": 0.81, "widest_opening_from_above_Å": 1.7, "widest_opening_with_one_missing_Å": 2.9, "energy_of_adding_the_first_eV": {"r²SCAN+rVV10": -2.55, "rev-vdW-DF2": -2.24, "optB88-vdW": -2.39, "spread": "0.31 eV (12%)"}, "loss_by_heat": {"equation": "CHO₂* → H* + CO₂", "doubts": ["Some of these results are doubtful; see the notes after them."], "top_eV": {"r²SCAN+rVV10": 2.19, "rev-vdW-DF2": 2.07, "optB88-vdW": 2.08, "spread": "0.12 eV (5%)"}, "note": "In r²SCAN+rVV10 its top is crossed far faster than this, and the rate is set by the escape of what leaves.", "reaction_energy_with_the_by_product_adsorbed_eV": {"r²SCAN+rVV10": 2.14, "rev-vdW-DF2": 2.05, "optB88-vdW": 2.04, "spread": "0.10 eV (5%)"}, "reaction_energy_with_the_by_product_in_the_gas_eV": {"r²SCAN+rVV10": 2.91, "rev-vdW-DF2": 2.7, "optB88-vdW": 2.79, "spread": "0.21 eV (7%)"}, "vibrations": "calculated", "log10_rate_per_molecule_per_second": {"r²SCAN+rVV10": [-15.4, -9.2, -5.0], "rev-vdW-DF2": [-12.8, -7.1, -3.2], "optB88-vdW": [-13.9, -8.0, -4.0], "spread": [2.6, 2.1, 1.8]}, "notes_on_the_results": {"doubts": ["A stretch of its way has no located saddle, and a higher one may lie there."]}}, "loss_by_H₂": {"equation": "CHO₂* + H₂ → HCOOH + H*", "doubts": ["Some of these results are doubtful; see the notes after them."], "top_eV": {"r²SCAN+rVV10": 1.88, "rev-vdW-DF2": 1.9, "optB88-vdW": 1.94, "spread": "0.06 eV (3%)"}, "note": "In r²SCAN+rVV10 its top is crossed far faster than this, and the rate is set by the escape of what leaves.", "reaction_energy_with_the_by_product_adsorbed_eV": {"r²SCAN+rVV10": 1.64, "rev-vdW-DF2": 1.64, "optB88-vdW": 1.67, "spread": "0.03 eV (2%)"}, "reaction_energy_with_the_by_product_in_the_gas_eV": {"r²SCAN+rVV10": 2.87, "rev-vdW-DF2": 2.7, "optB88-vdW": 2.84, "spread": "0.17 eV (6%)"}, "vibrations": "calculated", "log10_rate_per_molecule_per_second": {"r²SCAN+rVV10": [-25.9, -19.3, -14.8], "rev-vdW-DF2": [-23.9, -17.7, -13.5], "optB88-vdW": [-25.6, -19.0, -14.6], "spread": [2.0, 1.6, 1.3]}, "notes_on_the_results": {"doubts": ["A stretch of its way has no located saddle, and a higher one may lie there."]}}, "notes_on_the_results": {"doubts": ["The program warned of the cell with 1 molecule (density in vacuum).", "The program warned of the cell with 2 molecules (density in vacuum).", "The program warned of the cell with 3 molecules (density in vacuum).", "The program warned of the cell with 4 molecules (density in vacuum).", "The program warned of the cell with 6 molecules (density in vacuum).", "The program warned of the cell with 7 molecules (density in vacuum).", "The program warned of the cell with 8 molecules (density in vacuum).", "The program warned of the cell with 9 molecules (density in vacuum).", "The program warned of the cell with 10 molecules (density in vacuum).", "The program warned of the cell with 11 molecules (density in vacuum).", "The program warned of the layer with a hole (density in vacuum)."]}}, "Si₃N₄": {"form": "a layer of CHO₂ from HCOOH, held by O–Si bonds, in place of some of the face's NH₂ (HCOOH + NH₂* → CHO₂* + NH₃)", "molecules_in_the_cell": 5, "molecules_per_nm2": 4.3, "height_Å": 1.8, "bonds_to_the_face": {"O–Si": {"for_each_molecule": 1.0, "mean_Å": 1.68}}, "hydrogen_bonds": {"the face's N–H to its O": {"for_each_molecule": 0.4, "mean_Å": 2.24}}, "share_of_the_face_hidden_from_above": 0.56, "widest_opening_from_above_Å": 4.6, "widest_opening_with_one_missing_Å": 4.5, "face's_protons_left_in_the_cell": {"N–H": 5}, "energy_of_adding_the_first_eV": {"r²SCAN+rVV10": -0.73, "rev-vdW-DF2": -0.67, "optB88-vdW": -0.75, "HSE06-D3(BJ)": -0.67, "ωB97M-V": -0.74, "spread": "0.08 eV (11%)"}, "loss_by_heat": {"equation": "CHO₂* + H* → HCOOH", "doubts": ["Some of these results are doubtful; see the notes after them."], "reaction_energy_with_the_by_product_in_the_gas_eV": {"r²SCAN+rVV10": 3.9, "rev-vdW-DF2": 3.62, "optB88-vdW": 3.76, "HSE06-D3(BJ)": 3.88, "ωB97M-V": 3.97, "spread": "0.35 eV (9%)"}, "vibrations": "calculated", "log10_rate_per_molecule_per_second": {"r²SCAN+rVV10": [-28.0, -19.3, -13.4], "rev-vdW-DF2": [-24.7, -16.7, -11.2], "optB88-vdW": [-26.4, -18.0, -12.4], "HSE06-D3(BJ)": [-27.8, -19.2, -13.3], "ωB97M-V": [-28.8, -20.0, -14.0], "spread": [4.1, 3.3, 2.8]}, "notes_on_the_results": {"doubts": ["Its energy rises all the way to its products, with no transition state.", "The layer is crowded, in that its weakest molecule gains 0.3 eV less than a lone one in r²SCAN+rVV10. Any one molecule's loss can relieve that, so a fast loss may only thin the layer."]}}, "loss_by_H₂": {"equation": "CHO₂* + H₂ → HCOOH + H*", "doubts": ["Some of these results are doubtful; see the notes after them."], "top_eV": {"r²SCAN+rVV10": 1.89, "rev-vdW-DF2": 1.84, "optB88-vdW": 1.91, "HSE06-D3(BJ)": 1.87, "ωB97M-V": 2.09, "spread": "0.25 eV (13%)"}, "reaction_energy_with_the_by_product_in_the_gas_eV": {"r²SCAN+rVV10": 1.04, "rev-vdW-DF2": 0.92, "optB88-vdW": 1.04, "HSE06-D3(BJ)": 0.92, "ωB97M-V": 1.03, "spread": "0.12 eV (12%)"}, "vibrations": "calculated", "log10_rate_per_molecule_per_second": {"r²SCAN+rVV10": [-19.8, -15.4, -12.4], "rev-vdW-DF2": [-19.2, -14.9, -12.0], "optB88-vdW": [-20.1, -15.6, -12.5], "HSE06-D3(BJ)": [-19.6, -15.2, -12.2], "ωB97M-V": [-22.3, -17.4, -14.0], "spread": [3.1, 2.5, 2.0]}, "notes_on_the_results": {"doubts": ["The layer is crowded, in that its weakest molecule gains 0.3 eV less than a lone one in r²SCAN+rVV10. Any one molecule's loss can relieve that, so a fast loss may only thin the layer."]}}}}, "precursor_on_a_full_layer": {"TiN(100)": {"cell": "1.78 nm², with 200 atoms in the slab and its layer, 2×2 k-points and a cutoff of 540 eV", "doubts": ["Some of these results are doubtful; see the notes after them."], "whole_molecule": {"held_by": "the charge that it has traded with the surface, with no bond or hydrogen bond, going by distances", "shortest_distances_Å": {"its O to an inhibitor's H": 2.32}, "height_of_its_Ru_above_the_undisturbed_layer's_highest_heavy_atom_Å": 2.9, "bader_charge_of_the_bound_molecule_e": -0.54, "binding_energy_eV": {"r²SCAN+rVV10": -0.96, "rev-vdW-DF2": -0.74, "optB88-vdW": -0.89, "spread": "0.22 eV (23%)"}, "vibrations": "estimated", "desorption": {"log10_prefactor_per_second_at_250_C": 15.4, "log10_rate_constant_per_second": {"r²SCAN+rVV10": [5.3, 7.3, 8.6], "rev-vdW-DF2": [7.9, 9.3, 10.3], "optB88-vdW": [6.1, 7.9, 9.1], "spread": [2.6, 2.0, 1.7]}}}, "fastest_reaction_by_r²SCAN+rVV10_at_250_C": {"equation": "[CO₂]H* + RuO₄ → [CO₂]ORuO₂(OH)*, where the inhibitor's group is in square brackets", "sort": "an attack at a C–H bond of the inhibitor's, whose carbon is bonded to O", "lengths_at_its_top_Å": {"C–H, parting": 1.27, "H–O, forming": 1.38, "C–O, forming": 1.41}, "barrier_eV": {"r²SCAN+rVV10": 0.44, "rev-vdW-DF2": 0.63, "optB88-vdW": 0.67, "spread": "0.23 eV (52%)"}, "reaction_energy_eV": {"r²SCAN+rVV10": -2.47, "rev-vdW-DF2": -1.93, "optB88-vdW": -2.06, "spread": "0.54 eV (22%)"}, "vibrations": "estimated", "log10_prefactor_per_second_at_250_C": 10.8}, "log10_rate_of_the_fastest_reaction_per_site_per_second": {"r²SCAN+rVV10": [4.3, 4.1, 3.6], "rev-vdW-DF2": [0.8, 0.5, 0.4], "optB88-vdW": [2.2, 1.7, 1.3], "spread": [3.5, 3.6, 3.2]}, "other_reactions": [{"equation": "RuO₄ → RuO₃* + O*", "doubts": ["Some of these results are doubtful; see the notes after them."], "r²SCAN+rVV10": {"reaction_energy_eV": -0.28}, "notes_on_the_results": {"doubts": ["At 250 °C its product mostly falls back.", "Its product has a RuO₃ with no bond to the face or the layer. Whether that would stay wasn't calculated.", "The single point of the reaction's top lies 0.10 eV below the run that made its structure, so the two are probably in different electronic states."]}}], "notes_on_the_results": {"doubts": ["The bound precursor is partly or wholly an ion, with no bond to the face or the layer. Such ions repel, so this binding holds only for about one to a cell, and doesn't show that they would fill the sites. No hybrid checked that transfer of charge, which semilocal functionals tend to overstate."]}}, "Si₃N₄": {"cell": "1.16 nm², with 110 atoms in the slab and its layer, 1×1 k-points and a cutoff of 540 eV", "not_searched": ["The clean face's reaction N–H* + RuO₄ → N–RuO₃(OH)* wasn't searched here."], "whole_molecule": {"held_by": "no bond or hydrogen bond, going by distances", "shortest_distances_Å": {"its O to the face's Si": 2.71}, "height_of_its_Ru_above_the_undisturbed_layer's_highest_heavy_atom_Å": 0.6, "bader_charge_of_the_bound_molecule_e": -0.13, "binding_energy_eV": {"r²SCAN+rVV10": -0.53, "rev-vdW-DF2": -0.44, "optB88-vdW": -0.6, "HSE06-D3(BJ)": -0.51, "spread": "0.16 eV (30%)"}, "vibrations": "estimated", "desorption": {"log10_prefactor_per_second_at_250_C": 15.4, "log10_rate_constant_per_second": {"r²SCAN+rVV10": [10.4, 11.4, 12.0], "rev-vdW-DF2": [11.5, 12.2, 12.7], "optB88-vdW": [9.6, 10.8, 11.5], "HSE06-D3(BJ)": [10.6, 11.5, 12.1], "spread": [1.9, 1.4, 1.2]}}}, "fastest_reaction_by_r²SCAN+rVV10_at_250_C": {"equation": "[CO₂]H* + RuO₄ → [CO₂]ORuO₂(OH)*, where the inhibitor's group is in square brackets", "sort": "an attack at a C–H bond of the inhibitor's, whose carbon is bonded to O", "lengths_at_its_top_Å": {"C–H, parting": 1.27, "H–O, forming": 1.29, "C–O, forming": 2.11}, "barrier_eV": {"r²SCAN+rVV10": 0.69, "rev-vdW-DF2": 0.76, "optB88-vdW": 0.81, "HSE06-D3(BJ)": 0.81, "spread": "0.12 eV (17%)"}, "reaction_energy_eV": {"r²SCAN+rVV10": -2.31, "rev-vdW-DF2": -1.8, "optB88-vdW": -1.92, "HSE06-D3(BJ)": -2.86, "spread": "1.06 eV (46%)"}, "vibrations": "calculated and estimated", "log10_prefactor_per_second_at_250_C": 11.1}, "log10_rate_of_the_fastest_reaction_per_site_per_second": {"r²SCAN+rVV10": [-1.8, -1.6, -1.3], "rev-vdW-DF2": [-3.7, -3.1, -2.6], "optB88-vdW": [-2.4, -2.0, -1.7], "HSE06-D3(BJ)": [-3.4, -2.9, -2.4], "spread": [1.9, 1.5, 1.3]}}}, "precursor_on_a_layer_with_one_molecule_missing": {"TiN(100)": {"cell": "1.78 nm², with 196 atoms in the slab and its layer, 2×2 k-points and a cutoff of 540 eV", "not_searched": ["No further reaction was searched, since in the learned potential the precursor reacts freely with the face itself."], "whole_molecule": {"held_by": "bonding of its O to the face's Ti", "shortest_distances_Å": {"its O to the face's Ti": 1.76}, "height_of_its_Ru_above_the_undisturbed_layer's_highest_heavy_atom_Å": 0.8, "bader_charge_of_the_bound_molecule_e": -1.52, "binding_energy_eV": {"r²SCAN+rVV10": -4.77, "rev-vdW-DF2": -3.78, "optB88-vdW": -4.17, "spread": "0.99 eV (21%)"}, "vibrations": "estimated", "desorption": {"log10_prefactor_per_second_at_250_C": 17.8, "log10_rate_constant_per_second": {"r²SCAN+rVV10": [-38.7, -27.9, -20.6], "rev-vdW-DF2": [-27.0, -18.4, -12.6], "optB88-vdW": [-31.6, -22.2, -15.8], "spread": [11.7, 9.5, 8.0]}}}, "fastest_reaction_by_r²SCAN+rVV10_at_250_C": {"equation": "RuO₄ → RuO₃* + O*", "doubts": ["Some of these results are doubtful; see the notes after them."], "sort": "scission of its Ru–O bond", "lengths_at_its_top_Å": {"Ru–O, parting": 2.7}, "barrier_eV": {"r²SCAN+rVV10": 0.68, "rev-vdW-DF2": 0.54, "optB88-vdW": 0.5, "spread": "0.18 eV (26%)"}, "top_eV": {"r²SCAN+rVV10": -4.09, "rev-vdW-DF2": -3.24, "optB88-vdW": -3.68, "spread": "0.85 eV (21%)"}, "reaction_energy_eV": {"r²SCAN+rVV10": -4.15, "rev-vdW-DF2": -3.33, "optB88-vdW": -3.77, "spread": "0.82 eV (20%)"}, "vibrations": "from the clean face and estimated", "log10_prefactor_per_second_at_250_C": 13.2, "notes_on_the_results": {"doubts": ["By r²SCAN+rVV10 at 250 °C its product mostly falls back, so its rate rests on the assumed further step, and would be higher if that is quicker."]}}, "log10_rate_of_the_fastest_reaction_per_site_per_second": {"r²SCAN+rVV10": [-7.1, -5.5, -4.5], "rev-vdW-DF2": [-5.1, -4.0, -3.2], "optB88-vdW": [-4.5, -3.5, -2.8], "spread": [2.6, 2.0, 1.7]}}, "Si₃N₄": {"cell": "1.16 nm², with 109 atoms in the slab and its layer, 1×1 k-points and a cutoff of 540 eV", "doubts": ["Some of these results are doubtful; see the notes after them."], "not_searched": ["The clean face's reaction N–H* + RuO₄ → N–RuO₃(OH)* wasn't searched here."], "whole_molecule": {"held_by": "no bond or hydrogen bond, going by distances", "shortest_distances_Å": {"its O to the face's Si": 2.87}, "height_of_its_Ru_above_the_undisturbed_layer's_highest_heavy_atom_Å": 0.1, "bader_charge_of_the_bound_molecule_e": -0.15, "binding_energy_eV": {"r²SCAN+rVV10": -0.67, "rev-vdW-DF2": -0.52, "optB88-vdW": -0.7, "HSE06-D3(BJ)": -0.61, "spread": "0.18 eV (27%)"}, "vibrations": "estimated", "desorption": {"log10_prefactor_per_second_at_250_C": 15.4, "log10_rate_constant_per_second": {"r²SCAN+rVV10": [8.8, 10.1, 10.9], "rev-vdW-DF2": [10.5, 11.5, 12.1], "optB88-vdW": [8.4, 9.7, 10.6], "HSE06-D3(BJ)": [9.4, 10.6, 11.4], "spread": [2.1, 1.8, 1.5]}}}, "fastest_reaction_by_r²SCAN+rVV10_at_250_C": {"equation": "[CO₂]H* + RuO₄ → [CO₂]ORuO₂(OH)*, where the inhibitor's group is in square brackets", "sort": "an attack at a C–H bond of the inhibitor's, whose carbon is bonded to O", "lengths_at_its_top_Å": {"C–H, parting": 1.32, "H–O, forming": 1.24, "C–O, forming": 2.18}, "barrier_eV": {"r²SCAN+rVV10": 0.78, "rev-vdW-DF2": 0.69, "optB88-vdW": 0.77, "HSE06-D3(BJ)": 0.76, "spread": "0.09 eV (12%)"}, "top_eV": {"r²SCAN+rVV10": 0.12, "rev-vdW-DF2": 0.17, "optB88-vdW": 0.07, "HSE06-D3(BJ)": 0.15, "spread": "0.10 eV (83%)"}, "reaction_energy_eV": {"r²SCAN+rVV10": -2.33, "rev-vdW-DF2": -1.65, "optB88-vdW": -1.8, "HSE06-D3(BJ)": -3.06, "spread": "1.41 eV (61%)"}, "vibrations": "calculated and estimated", "log10_prefactor_per_second_at_250_C": 11.9}, "log10_rate_of_the_fastest_reaction_per_site_per_second": {"r²SCAN+rVV10": [-0.4, -0.3, -0.1], "rev-vdW-DF2": [-1.1, -0.8, -0.8], "optB88-vdW": [0.1, 0.2, 0.1], "HSE06-D3(BJ)": [-0.8, -0.6, -0.4], "spread": [1.2, 1.0, 0.9]}, "other_reactions": [{"doubts": ["Its way in between the inhibitors wasn't followed all the way from the gas, and may have a higher point.", "Some of these results are doubtful; see the notes after them."], "r²SCAN+rVV10": {"reaction_energy_eV": 0.3}, "notes_on_the_results": {"doubts": ["Its top is a constrained structure, and no saddle.", "Its top is a structure with its reacting bonds held near the proposed lengths, since DFT's own scan from there met no smooth crest (a tenth of such scans rose by over 0.2 eV and then fell).", "Other bonds changed too, or an inhibitor was pushed up, and the energies include that."]}}], "notes_on_the_results": {"doubts": ["D3's coefficients for Ru switch near these structures, by a step of about 0.09 eV for each such atom, so HSE06-D3(BJ)'s values are less sure."]}}}, "comparison": {"about": "These are calculated steps on ideal slabs, and no forecast of whether or where a film grows, even where the methods agree. A rule that we built on such steps called 22 of 50 published cases of selective deposition rightly (44%), where always saying “no selectivity” gets 25. What follows comes from the same states as the rates above. The precursor's uptake is how often an empty site gains it for at least a second. Where the bound molecule stays that long, every collision is assumed to count, less any that a calculated saddle before that state turns back. Otherwise it's the collisions times the chance of its likeliest reaction that leaves its central atom there. It has a range where a product can fall back or carry that atom off, or where the whole molecule, if it ignored its neighbours, would fill most sites but leaves within a second, as the further step that uses that state up takes a second or no time. Where r²SCAN+rVV10 has a by-product leave within that second, its calculated exit is the further step, and gives no range. By our own criterion the inhibitor stays where a lone molecule takes the layer's form within 100 s at 100 Pa, and then can't return to the gas within a second. A form that loses an H to a metal, or an acidic one to a bare metallic nitride's N or a metal's adsorbed O (whose hop to the metal is assumed), stays instead unless it's over 0.2 eV uphill in free energy, with that H adsorbed or gone as H₂ at 0.1 Pa, and always where we lack the H's energy. The layer is then taken to be complete, unless heat removes one of its molecules, or takes one over the top of a scission on a metal (other than a β hydrogen's), within a second, which may only thin it, and the precursor then has no rate. Nor has it where a form that wouldn't last crosses such a top, or loses one of two fragments other than H, sooner than it returns to the gas. Otherwise, where no form stays the surface is taken to be clean, though a few molecules may still break there, and where only another form does, whose layer wasn't calculated, the precursor has no rate. A layer is full by our own cut-off on what a further molecule gains, and a missing molecule's site is as it was before the inhibitor came. Further bonds, cross-links and reactions of a molecule's leftover ligands are left out, and only a few sorts of loss were searched. A form that has given off a by-product is assumed not to return, though on a hydroxylated oxide it might, by taking a neighbouring OH's proton.", "the_inhibitor's_fate": {"TiN(100)": {"r²SCAN+rVV10": ["stays", "stays", "stays"], "rev-vdW-DF2": ["stays", "stays", "stays"], "optB88-vdW": ["stays", "stays", "stays"]}, "Si₃N₄": {"r²SCAN+rVV10": ["stays", "stays", "stays"], "rev-vdW-DF2": ["stays", "stays", "stays"], "optB88-vdW": ["stays", "stays", "stays"], "HSE06-D3(BJ)": ["stays", "stays", "stays"], "ωB97M-V": ["stays", "stays", "stays"]}}, "log10_of_the_precursor's_uptake_on_TiN(100)_over_that_on_Si₃N₄": {"without the inhibitor": {"r²SCAN+rVV10": ["7.5 to 10.4", "6.9 to 9.2", "6.4 to 8.4"], "rev-vdW-DF2": [9.5, 9.0, "7.8 to 10.1"], "optB88-vdW": [7.9, 7.3, "6.7 to 8.4"], "spread": [2.5, 2.1, 1.7]}}, "at_250_C": {"the inhibitor": "By r²SCAN+rVV10, on TiN(100) the inhibitor stays, and on Si₃N₄ it stays. On TiN(100) the layer's form lasts only if the H that it loses is carried off.", "without the inhibitor": "By r²SCAN+rVV10, on TiN(100) the precursor binds by 8.8 eV and stays, and is assumed to be taken up at every collision, which is an upper limit, as any barrier on its way in is left out. On TiN(100) its bound state already has a bond far longer than in the gas, and so is partly reacted. On Si₃N₄ the precursor is taken up by reacting (RuO₄ → RuO₄*, with new covalent bonds), at about 10^-5 s⁻¹, or at about 10^-3 s⁻¹ if the product of another path (N–H* + RuO₄ → N–RuO₃(OH)*), which can fall back, is used up at once. Its calculated uptake is at least tenfold faster on TiN(100) by all 3 methods."}}, "run_times": {"about": "Measured hours of all the calculations that this pair draws on, most of which other records share. A card is a GPU.", "programs": ["dft", "dft", "PET-MAD-S 1.6.0", "dft-python", "simple-dftd3 1.7"], "r²SCAN+rVV10": {"core_hours": 1485.47}, "rev-vdW-DF2": {"core_hours": 176.27}, "optB88-vdW": {"core_hours": 196.84}, "HSE06-D3(BJ)": {"core_hours": 42.88, "card_hours": 0.13}, "ωB97M-V": {"core_hours": 46.63, "card_hours": 0.12}, "searches, and other runs": {"core_hours": 633.46, "card_hours": 0.25}}}